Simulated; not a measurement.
{"formula": "Cd(BH4)2", "space_group": "P4_2nm", "property": "band gap under pressure", "method": {"name": "r²SCAN, from cells of slightly less and more volume with the shape and atoms relaxed, at 0 K", "program": "dft", "known_error": "In our tests of r²SCAN on nine mostly stiff crystals without moments, the gap's dE/d ln V was on average 1.0 eV from the measured one and its dE/dP 7 meV per GPa, though a soft crystal's error per GPa can be many times that."}, "notes": ["The remaining notes are on the crystal's structure and ground state.", "The gap in r²SCAN is typically 20 to 30% too narrow, by our tests."], "caution": "Some of these results are doubtful; see the notes after them.", "values": {"gap_slope_with_pressure_meV_per_GPa": 122, "gap_slope_with_log_volume_eV": -3.17, "least_direct_gap_slope_with_log_volume_eV": -3.17, "hydrostatic_bulk_modulus_GPa": 25.9}, "structure": {"cell": {"a": 6.014, "c": 5.771}, "sites": [["Cd", "2a", 0, 0, 0], ["B", "4c", 0.2291, 0.2291, 0.2683], ["H", "4c", 0.2042, 0.2042, 0.4733], ["H", "4c", 0.3669, 0.3669, 0.2016], ["H", "8d", 0.054, 0.3017, 0.1892]], "relaxed_in": "r²SCAN", "starting_structure": "a calculated one from the Materials Project"}, "ground_state": {"method": "r²SCAN", "program": "dft", "energy_above_hull_meV_per_atom": 34, "band_gap_eV": 4.3, "magnetic_order": "none"}, "notes_on_the_results": {"notes": ["With 2% less and more volume (steps of 0.02 in ln V), and the shape and atoms relaxed, the pressure changes by +0.54 and −0.50 GPa, which is a bulk modulus of 25.9 GPa. Each 1% of volume changes a by 0.22% and c by 0.57%.", "The r²SCAN gap changes by +64 meV when squeezed and by −63 meV when stretched, so dE/d ln V is −3.17 eV and dE/dP is 122.4 meV per GPa.", "The gap stays direct, so the least direct gap has nearly the same slope.", "A small strain leads to a lower energy, so the structure may be unstable, and these results are for it with its symmetry kept."]}, "run_times": {"this_property": ["r²SCAN relaxation in a fixed cell, 5 runs (22 atoms, 180 k-points): from 9 s (1 step) to 15 s (5 steps) on 16 vCPUs (AMD EPYC), summing to 58 s.", "r²SCAN single point with band energies, 3 runs (22 atoms, 48 k-points, bands at 52 k-points): 6 to 8 s each on 16 vCPUs (AMD EPYC), summing to 22 s.", "Together these used 21 vCPU-minutes."]}}